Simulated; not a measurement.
{"subject": "4H-SiC with Ti on 1.56% of the Si sites (7.6×10²⁰ cm⁻³)", "series": ["Dopants on 1.56% of the Si sites of 4H-SiC (7.6×10²⁰ cm⁻³)", "Ti on Si in 4H-SiC"], "host": {"name": "4H-SiC", "space_group": "P6_3mc", "conventional_vectors_ang": {"a": [1.539, -2.665, 0.0], "b": [-3.078, 0.0, 0.0], "c": [0.0, 0.0, -10.077]}, "about": "Its lattice was relaxed beforehand in our DFT code, with r²SCAN.", "conduction_edge_at": "M", "valence_edge_at": "Γ"}, "cell": {"about": "One neutral dopant in a periodic cell with the undoped lattice, so the dopants form an ordered array, all of them substitutional, with no pairs, clusters or compensating defects. It doesn't show whether so much can be dissolved, or how much of it would be active in a real sample. In particular, one neutral dopant can't form a negative DX centre by taking another's electron.", "formula": "Si63C64Ti", "nearest_dopants_apart_ang": 10.1, "vectors_ang": [[0.0, 0.0, 10.077], [12.311, 0.0, 0.0], [-6.156, 10.662, 0.0]]}, "structure": {"method": "r²SCAN in VASP 6.6.1 (our patched build), on a k-mesh of 3×3×3, through Γ, with our own optimiser. PBEsol first relaxed 12 starts with no symmetry in a cell of 72 atoms: the dopant on each of the 2 distinct sites, and on the best one or two, with its neighbours moved out or in, with a bond broken in either of two ways, and shaken. r²SCAN then relaxed the lowest few there, each with the symmetry that it nearly had, and the best once more with no symmetry and a bond stretched. The lowest, and up to three others that might be lower at this concentration, were then relaxed in this cell. A form with less symmetry is taken only if it's lower by about 0.03 eV. In r²SCAN, a dopant whose valence differs from the replaced atom's began with a moment, and unless one is given lost it, or was lower without it. A hybrid's own relaxation, which wasn't run, might trap a carrier that this leaves free.", "site": "Si 2a, beside 4 C (quasi-cubic)", "point_group": "3m", "keeps_the_site's_symmetry": true, "dopant's_move_ang": 0.05, "bonds_ang": ["C 1.999", "C 1.999", "C 1.999", "C 2.024"], "the_replaced_atom's_bonds_ang": ["C 1.883", "C 1.883", "C 1.883", "C 1.889"], "atoms_near_the_dopant_ang": ["Ti 0.000 0.000 0.000", "C 0.000 -1.903 -0.614", "C -1.648 0.951 -0.614", "C 1.648 0.951 -0.614", "C 0.000 0.000 2.024", "Si 0.000 -1.802 -2.479", "Si -1.561 0.901 -2.479", "Si 1.561 0.901 -2.479", "C 0.000 0.000 -3.074", "Si -1.551 2.685 0.053", "Si 1.549 -2.686 0.053", "Si 3.101 0.001 0.053", "Si 1.551 2.685 0.053", "Si -3.101 0.001 0.053", "Si -1.549 -2.686 0.053", "Si -1.544 -0.892 2.582", "Si 1.544 -0.892 2.582", "Si 0.000 1.783 2.582", "C 3.080 -1.778 -0.574", "C 0.000 3.556 -0.574", "C -3.080 -1.778 -0.574", "C -1.540 2.668 1.942", "C 1.541 -2.667 1.942", "C 3.080 -0.001 1.942", "C 1.540 2.668 1.942", "C -3.080 -0.001 1.942", "C -1.541 -2.667 1.942"], "other_forms": [{"energy_over_it_eV": 0.11, "site": "Si 2b, beside 4 C (hexagonal)", "point_group": "3m", "keeps_the_site's_symmetry": true, "dopant's_move_ang": 0.0, "bonds_ang": ["C 1.998", "C 2.000", "C 2.000", "C 2.000"]}], "notes": ["Another site or form lies close, and the other methods might prefer it."]}, "lattice_strain": {"method": "r²SCAN in VASP 6.6.1 (our patched build): the doped cell's stress, less the undoped cell's and corrected for the plane waves' cutoff and the forces left on its atoms, over the host's stiffness. This is the strain that would free the cell, to first order, averaged over the dopant's orientations. It includes the free carriers' own effect. The bands below are at the undoped lattice, and the gap's further change is the undoped host's under this strain, in r²SCAN.", "known_error": "Against measured lattices, for 17 dopants in Si, Ge, diamond, GaAs, GaSb and two oxides, the median error in the strain over the dopants' density was 0.25 Å³, or 9%, with every sign right, which passed our check. In those oxides, Nb's in SrTiO₃ was 1% too large, and Sn's in In₂O₃ 37% too small. It has no layered host.", "mean_linear_strain_percent": 0.136, "by_axis_percent": {"across c": 0.165, "along c": 0.078}, "linear_strain_over_the_dopants'_density_ang3": 1.8, "gap's_further_change_eV": 0.003}, "bands": {"method": "Each method is a self-consistent run in VASP 6.6.1 (our patched build) on the structure above, with a Gaussian smearing of 0.08 eV and no spin–orbit coupling. Our own script unfolds its orbitals by projecting them on the host's Bloch states. A doped cell's band edge is where most of the weight of the host's edge state has gone, so the dopant's own states may lie in the gap beyond it. Where the dopant splits degenerate states, an edge or valley is the mean of those that fold onto one k-point of the cell. Changes are from the same cell with no dopant, and an edge's own shift is against the mean potential at the cores of the host's atoms beyond the dopant's neighbours. A share on an atom is that of the weight within all the atoms' spheres. Carriers count as free where over half of their orbital (or 35%, if that gives a whole number of them) lies on the host's few states nearest the edge, or nearly all on its nearest dozen, and the edge itself holds some. Two filled orbitals that share one such state evenly count as one. The plane waves reach 430 eV, with the PAW files C_GW, Si_GW and Ti_sv. The array folds host states near the conduction edge onto each other, and the dopant's self-consistent potential mixes them. The scattering potential is the root-mean-square matrix element between those that first become nearly level, about 0.00 eV from the edge and 1.18 Å⁻¹ apart, times the cell's volume. Where a second band is nearly level at the same wavevector, the mean includes the element with it too, which may be zero by symmetry. In the Born approximation the rate of scattering between them goes as its square. It isn't a mobility, and says nothing of scattering between other states. It's left out where the dopant mixes them strongly with further levels. Levels are from the doped cell's valence edge, and their ranges are over the k-points that were run. The dopant's own are the states with over a quarter of their weight on it, within the energies that were looked at.", "known_error": "For 11 isovalent dopants in tetrahedral hosts and In₂O₃, HSE06's change of gap, with the lattice free, always had the measured sign, and a median error of 0.02 eV, or 18% (15 to 34% in the meta-GGAs). It missed our check on the differences between one host's dopants. In our tests on F in ZnO and Al in Si, a cutoff of 620 eV with finer grids moved the meta-GGAs' change of gap, Fermi level and mass by at most 1%. For Al in 54 atoms of Si, a finer k-mesh moved HSE06's by 3%, 1% and under 1%. The array's shape matters. For 147 dopants in two shapes of cell, scaled to one concentration, r²SCAN's change of gap differed by a median of 0.012 eV (28% of it), and for one in ten by over 0.04 eV, or more than its own size.", "HSE06, a screened hybrid": {"k_mesh": "2×2×2, shifted off Γ", "spin": "It was run without spin.", "outcome": "It gives no free carriers.", "undoped_gap_eV": 3.136, "gap_change_eV": -0.002, "conduction_edge": {"shift_eV": -0.049, "weight_kept_percent": 78, "on_the_dopant_percent": 11.0, "split_between": [{"shift_eV": -0.082, "weight_percent": 47}, {"shift_eV": 0.009, "weight_percent": 46}]}, "valence_edge": {"shift_eV": -0.047, "weight_kept_percent": 97, "on_the_dopant_percent": 0.8}, "gap_between_the_cell's_filled_and_empty_bands_at_the_k_points_run_eV": 3.102, "dopant's_own_levels": [{"shell": "d", "lies": "in the conduction band", "mean_eV": 3.63, "filled_percent": 0, "on_the_dopant_percent": 65}, {"shell": "d", "lies": "in the conduction band", "mean_eV": 4.32, "filled_percent": 0, "on_the_dopant_percent": 44}], "energies_looked_at_eV": [-1.2, 6.5]}, "r²SCAN, a meta-GGA": {"k_mesh": "4×4×4, shifted off Γ", "spin": "It was run without spin.", "outcome": "It gives no free carriers.", "undoped_gap_eV": 2.605, "gap_change_eV": -0.004, "conduction_edge": {"shift_eV": -0.049, "weight_kept_percent": 82, "on_the_dopant_percent": 13.0, "split_between": [{"shift_eV": -0.081, "weight_percent": 51}, {"shift_eV": 0.001, "weight_percent": 35}, {"shift_eV": 0.219, "weight_percent": 8}]}, "valence_edge": {"shift_eV": -0.045, "weight_kept_percent": 97, "on_the_dopant_percent": 0.9}, "gap_between_the_cell's_filled_and_empty_bands_at_the_k_points_run_eV": 2.569, "scattering_potential_for_electrons_eV_ang3": 38.0, "dopant's_own_levels": [{"shell": "d", "lies": "in the conduction band", "mean_eV": 2.87, "range_eV": [2.65, 3.24], "filled_percent": 0, "on_the_dopant_percent": 63}, {"shell": "d", "lies": "in the conduction band", "mean_eV": 3.72, "range_eV": [3.53, 4.0], "filled_percent": 0, "on_the_dopant_percent": 35}], "energies_looked_at_eV": [-1.2, 6.0]}, "TASK, a meta-GGA made for band gaps": {"k_mesh": "4×4×4, shifted off Γ", "spin": "It was run without spin.", "outcome": "It gives no free carriers.", "undoped_gap_eV": 2.955, "gap_change_eV": -0.01, "conduction_edge": {"shift_eV": -0.057, "weight_kept_percent": 84, "on_the_dopant_percent": 15.0, "split_between": [{"shift_eV": -0.091, "weight_percent": 53}, {"shift_eV": 0.002, "weight_percent": 31}, {"shift_eV": 0.207, "weight_percent": 10}]}, "valence_edge": {"shift_eV": -0.047, "weight_kept_percent": 97, "on_the_dopant_percent": 0.8}, "gap_between_the_cell's_filled_and_empty_bands_at_the_k_points_run_eV": 2.91, "scattering_potential_for_electrons_eV_ang3": 42.0, "dopant's_own_levels": [{"shell": "d", "lies": "in the conduction band", "mean_eV": 3.2, "range_eV": [3.02, 3.59], "filled_percent": 0, "on_the_dopant_percent": 66}, {"shell": "d", "lies": "in the conduction band", "mean_eV": 4.13, "range_eV": [3.95, 4.42], "filled_percent": 0, "on_the_dopant_percent": 37}], "energies_looked_at_eV": [-1.2, 6.4]}, "LAK, a meta-GGA made for gaps and bonding": {"k_mesh": "4×4×4, shifted off Γ", "spin": "It was run without spin.", "outcome": "It gives no free carriers.", "undoped_gap_eV": 3.008, "gap_change_eV": -0.032, "conduction_edge": {"shift_eV": -0.078, "weight_kept_percent": 74, "on_the_dopant_percent": 18.0, "split_between": [{"shift_eV": -0.119, "weight_percent": 47}, {"shift_eV": -0.015, "weight_percent": 30}, {"shift_eV": 0.149, "weight_percent": 16}]}, "valence_edge": {"shift_eV": -0.046, "weight_kept_percent": 97, "on_the_dopant_percent": 0.9}, "gap_between_the_cell's_filled_and_empty_bands_at_the_k_points_run_eV": 2.934, "dopant's_own_levels": [{"shell": "d", "lies": "in the conduction band", "mean_eV": 3.16, "range_eV": [2.97, 3.54], "filled_percent": 0, "on_the_dopant_percent": 66}, {"shell": "d", "lies": "in the conduction band", "mean_eV": 4.05, "range_eV": [3.87, 4.34], "filled_percent": 0, "on_the_dopant_percent": 36}], "energies_looked_at_eV": [-1.2, 6.4]}}, "run_times": ["PBEsol relaxation of a doped cell in VASP, 12 runs (72 atoms): 117 to 469 s each on 8 vCPUs (AMD EPYC, Intel Xeon).", "r²SCAN relaxation of a doped cell in VASP, 2 runs (72 atoms): 443 to 518 s each on 16 vCPUs (AMD EPYC).", "r²SCAN relaxation of a doped cell in VASP, 3 runs (72 to 128 atoms): 934 to 1,439 s each on 32 vCPUs (AMD EPYC, Intel Xeon).", "r²SCAN stress of the doped cell in VASP (128 atoms): 1,313 s on 32 vCPUs (AMD EPYC).", "r²SCAN stress of the undoped cell in VASP (128 atoms): 677 s on 32 vCPUs (AMD EPYC).", "r²SCAN bands of the doped cell in VASP (128 atoms): 1,134 s on 32 vCPUs (Intel Xeon).", "r²SCAN bands of the undoped cell in VASP (128 atoms): 882 s on 32 vCPUs (AMD EPYC).", "TASK bands of the doped cell in VASP (128 atoms): 1,395 s on 32 vCPUs (Intel Xeon).", "TASK bands of the undoped cell in VASP (128 atoms): 765 s on 32 vCPUs (AMD EPYC).", "LAK bands of the doped cell in VASP (128 atoms): 897 s on 32 vCPUs (Intel Xeon).", "LAK bands of the undoped cell in VASP (128 atoms): 744 s on 32 vCPUs (Intel Xeon).", "HSE06 bands of the doped cell in VASP (128 atoms): 6,980 s on 32 vCPUs (AMD EPYC).", "HSE06 bands of the undoped cell in VASP (128 atoms): 5,577 s on 32 vCPUs (AMD EPYC)."]}